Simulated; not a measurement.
{"formula": "FeRuRh2Ir4", "space_group": "P4/mmm", "property": "magnetic ground state among collinear orders", "method": {"name": "r²SCAN", "program": "dft", "known_error": "On metals of V to Ni other than oxides and halides in our tests, it told rightly whether a magnet has a net moment or is an antiferromagnet in 82 of 96, made strong magnets' net moments 14% too large on average, and gave moments to 13 of 22 that have no magnetic order. Its competing phases and elements may have used any of our builds. Put on one zero, their energies agreed within 0.13 meV per atom in nine of ten, but about one magnetic run in fifty ended in another state."}, "notes": ["The moments are spins alone, and a site's is that within a sphere whose radius is about 0.4 of its atom's shortest bond.", "The values with spin–orbit coupling rest on a further run, with no atom moved and the spins started along c. All the others leave it out.", "r²SCAN puts the magnetic metals Cr, Fe and Co too low in energy beside many of their compounds, so one that has been made can seem unstable, most of all where that element is among its competing phases.", "Plain r²SCAN's moments in the antiferromagnetic metals that we tested were about right where the measured ones are large, but 1 to 2 μB too high where those are about 2 μB or less. Plain r²SCAN also gives moments, small or large, to many metals that have no magnetic order."], "caution": "Some of these results are doubtful; see the notes after them.", "values": {"magnetic_order": "antiferromagnetic", "kind_of_order_is_decided_in_this_method": true, "net_moment_μB_per_formula_unit": 0.0, "site_moments_μB": {"Fe": [3.1, -3.1], "Ir": [0.08, -0.08, 0.0]}, "with_spin_orbit": {"sizes_of_spin_moments_μB": {"Fe": 3.08}}, "without_it_on_the_same_k_points": {"sizes_of_spin_moments_μB": {"Fe": 3.1}}, "list_of_orders": [{"order": "the ground state's order (spins opposed in half of the Fe–Fe pairs at 3.81 Å and none at 7.60 Å)", "energy_meV_per_magnetic_atom": -23}, {"order": "parallel spins", "energy_meV_per_magnetic_atom": 0}, {"order": "spins opposed in half of the Fe–Fe pairs at 3.81 Å and all at 7.60 Å", "energy_meV_per_magnetic_atom": 21}, {"order": "spins opposed in all of the Fe–Fe pairs at 3.81 Å and none at 7.60 Å", "energy_meV_per_magnetic_atom": 41}]}, "structure": {"cell": {"a": 3.798, "c": 7.634}, "sites": [["Fe", "1a", 0, 0, 0], ["Ru", "1c", 0.5, 0.5, 0], ["Rh", "1b", 0, 0, 0.5], ["Rh", "1d", 0.5, 0.5, 0.5], ["Ir", "4i", 0, 0.5, 0.2472]], "relaxed_in": "r²SCAN", "starting_structure": "a calculated one from the Alexandria database"}, "ground_state": {"method": "r²SCAN", "program": "dft", "energy_above_hull_meV_per_atom": 60}, "notes_on_the_results": {"notes": ["By their coarse meshes of k-points, the list's energies can be several meV off.", "Spins are opposed in half of the Fe–Fe pairs at 3.80 Å and in all at 5.37 Å. The spins form alternating (100) layers, 3.8 Å apart.", "This is the lowest state found from eight collinear starts. The list's distances and energies, per Fe, are from rougher runs with fewer k-points, on the structure relaxed from parallel spins. With the two compared states relaxed and with the full k-points, this state lies 14.3 meV per Fe below parallel spins. The list leaves out further states, from +42 up."]}}